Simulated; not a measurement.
{"formula": "VNi12In3", "space_group": "P4/mmm", "property": "orbital make-up of the electronic states", "method": {"name": "r²SCAN, with Löwdin's projections of the states", "program": "our DFT code", "known_error": "In our tests on 61 crystals, our DFT code and VASP agreed within 0.05 eV on a centre and 1 point on a share nine times in ten, but another choice of orbitals often changes a share by 10 to 60% of itself, and typically moves a centre by 0.1 eV, or by 0.3 for an early metal's d and 0.7 for a metal's p."}, "notes": ["Our DFT code projects the states on free atoms' orbitals, made orthogonal by Löwdin's method, and our own script averages over energy, so counts and shares are approximate.", "A shell's centre is the mean energy of the middle 80% of its filled states, over all its element's atoms, and its marks are the means around their 10% and 90% points. Its count includes its share of the bonds, so a formally empty shell has one too.", "Energies are from the Fermi level, and states are counted down to −12 eV, or −17 for V 3d, In 5s and In 5p. A shell may have gaps between its marks, so its centre is a mean and needn't be a level. Weight in a distant band can pull a mark far out, and the centre too.", "Densities of states are of both spins, and are converged to about 5%, except beside narrow peaks and in dips. Those at the Fermi level are averaged over about 0.1 eV, so beside a steep edge they take in its tail.", "The rest of the states lies in shells that aren't named, such as most elements' outer s, or in no orbital, as between the atoms. Most metals' empty p shells aren't projected on, so their neighbours' counts and shares take in part of that weight.", "These states are calculated without spin–orbit coupling, which would split In 5p."], "caution": "The crystal's structure or ground state is in some doubt; see the notes after the results.", "values": {"filled_shells": {"V 3d": {"electrons_per_atom": 3.9, "centre_eV": -2.73, "lower_mark_eV": -4.5, "upper_mark_eV": -0.8}, "Ni 3d": {"electrons_per_atom": 8.9, "centre_eV": -1.84, "lower_mark_eV": -3.5, "upper_mark_eV": -0.6}, "In 5s": {"electrons_per_atom": 1.3, "centre_eV": -6.7, "lower_mark_eV": -9.2, "upper_mark_eV": -2.2}, "In 5p": {"electrons_per_atom": 2.5, "centre_eV": -4.07, "lower_mark_eV": -7.2, "upper_mark_eV": -1.7}}, "states_at_the_fermi_level_per_eV_per_atom": 0.59, "mean_states_per_eV_per_atom_in_ranges_from_the_fermi_level": {"−1.5 to 0 eV": 2.01, "−0.3 to 0 eV": 0.79, "0 to 0.3 eV": 0.47, "0 to 1.5 eV": 0.64}, "shares_at_the_fermi_level_percent": {"Ni 3d": 83, "V 3d": 4, "In 5p": 4, "In 5s": 2, "the rest": 6}, "states_at_the_fermi_level_per_eV_per_atom_of_its_element": {"V 3d": 0.39, "Ni 3d": 0.65, "In 5s": 0.078, "In 5p": 0.13}}, "structure": {"cell": {"a": 3.654, "c": 14.571}, "sites": [["V", "1a", 0, 0, 0], ["Ni", "1c", 0.5, 0.5, 0], ["Ni", "1d", 0.5, 0.5, 0.5], ["Ni", "2h", 0.5, 0.5, 0.2427], ["Ni", "4i", 0, 0.5, 0.1119], ["Ni", "4i", 0, 0.5, 0.3717], ["In", "1b", 0, 0, 0.5], ["In", "2g", 0, 0, 0.2434]], "relaxed_in": "r²SCAN", "starting_structure": "a calculated one from the Alexandria database"}, "ground_state": {"method": "r²SCAN", "program": "our DFT code", "energy_above_hull_meV_per_atom": 39, "magnetic_order": "ferromagnetic", "kind_of_order_is_decided_in_this_method": false}, "notes_on_the_results": {"notes": ["Within 1.5 eV of the Fermi level the density of states, per eV and atom and averaged over about 0.1 eV, is highest (3.13) at −1.20 eV. Within 1.5 eV of the Fermi level it is lowest (0.33) at +0.35 eV.", "The remaining notes are on the crystal's structure and ground state.", "The magnetic order is undecided, since the lowest states are too close to rank with confidence. DFT often gives a metal weak moments that the real one lacks, so this one's may not be real."]}, "run_times": {"this_property": ["Our DFT code, r²SCAN single point with density of states (16 atoms, 300 k-points, 1,620-point k-mesh for the density of states, spin-polarised): 2.2 min on 16 vCPUs (Intel Xeon)."]}}